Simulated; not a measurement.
{"subject": "A step of wet etching: the Si–O bond of Si(OSiH₃)F₂–OSiH₃, attacked in water by OH⁻, with 2 further water molecules", "context": "The cluster is a free molecule that stands for one site of SiO₂, with no lattice to hold it. The etchant is met in TMAH, KOH and ammonia baths. Clusters and etchants are crossed systematically, so this needn't be a workable etch, and one step's rate isn't a film's etch rate.", "cluster_smiles": "F[Si:1](F)(O[SiH3])[O:2][SiH3]", "etchant_smiles": "[OH-:3]", "numbered_atoms": "1 is the centre, 2 leaves it, and 3 or an atom like it attacks. Protons on N, O, S and halogens are free to move, so the names are of the starting forms.", "total_charge": -1, "method": {"search": "A learned potential (OrbMol-v2), with a correction for the solvent that we fitted to DFT, searched at random for the complexes, intermediates and saddles, with protons passing directly or by way of the other molecules. It kept only paths on which the named etchant breaks the named bond, though a water may bind the centre too, and which leave the cluster's other bonds whole. So an attack by another of the molecules, on another bond or on a capping group may be faster. Most of that search ran on a quicker network that we taught to copy the potential, which then refined the lowest. All structures are closed shells, so no path by way of radicals, or of the solid's own electrons and holes, was searched.", "structures_and_vibrations": "B3LYP-D4 in PySCF, in a C-PCM continuum of water with SMD's radii (but at least 2 Å for metals), then converged the lowest candidates, followed each saddle downhill to both its ends by relaxations in short steps, and gave the vibrations, by differences of its forces. Its basis is def2-SVP on H to F, and def2-TZVP on heavier atoms without the main groups' f functions, with diffuse functions on N, chalcogens and halogens. Every structure, vibration and energy here is from DFT or beyond. ", "energies": "Final energies are single points by PySCF, in the def2-TZVPD basis with density fitting, in SMD's continuum of water at 25 °C, with SMD18's radii for Br and I and at least 2 Å for each metal. Elements past Kr have def2's scalar-relativistic core potentials, and there is no other relativity, no spin–orbit coupling and no counterpoise correction. The second continuum is C-PCM, with 1.2 times the van der Waals radii (1.32 Å for H, and at least 2.4 Å for metals) and no surface tensions. The values in a vacuum are on the same structures. There most ions with two or more negative charges don't bind their last electrons, which only the basis holds in. CCSD(T) is a composite estimate of its basis limit in a vacuum, with ωB97M-V's solvation energy added: Hartree–Fock in quadruple zeta, MP2's correlation extrapolated from triple and quadruple zeta (both by PySCF), and Psi4's DLPNO-CCSD(T) less its local MP2 in triple zeta, with its normal cut-offs, but for a tight one on pairs and looser ones on triples. The bases are jun-cc-pV(n+d)Z for H, B to F and Al to Cl, cc-pwCVnZ for the d block, and aug-cc-pwCVnZ less its highest diffuse shell for the heavier p block, with core potentials from Cu on. The d block's outer cores and the heavier p block's d shells are correlated, and other cores are frozen. On 14 small reactions of ours, the local approximation was 0.014 eV (0.6% of their mean size) from canonical CCSD(T) on average, and at most 0.04 eV (3%), and bound every complex a little too weakly.", "charges_and_bond_orders": "Charges, Wiberg's bond orders (both in intrinsic atomic orbitals) and frontier levels are ωB97M-V's in SMD. Atoms are numbered by their lines in that point's own structure, and angles are in degrees.", "free_energies": "A free energy adds to each method's energy the zero-point and thermal terms of a rigid rotor and harmonic oscillator, with Grimme's free-rotor entropy for soft modes, at 1 mol/L. Each state is the lowest arrangement that was found for it, with no symmetry number or entropy of conformers, so values are for one bond. Changes of conformer and of hydrogen bonds, the moves of protons away from an intermediate's centre or within the reactants' and products' complexes, and a metal's uptake of water are all taken to be fast.", "barriers_and_rates": "The barrier is the largest rise in free energy along the path, from the separate reactants, their complex, or any intermediate that is reached before that rise's top. B3LYP-D4, with estimated thermal terms, judges which minima off the path are so reached. But where such a minimum seemed deep enough to raise the barrier, and its way in lay within about 30 kJ/mol of that top, ωB97M-V at 25 °C settles it for all methods. Every method's barrier is along the path that is lowest by ωB97M-V, which needn't be its own lowest. Rates are Eyring's, with no tunnelling or recrossing. The continuum is that of pure water at 25 °C at every temperature, which is a rough stand-in for a hot or concentrated bath, and its own entropy is counted in the energy. Bringing molecules together costs a gas's entropy here, so a barrier from the separate reactants probably grows too fast with temperature, by roughly 15 kJ/mol in 100 K, and these rates give no reliable activation energy."}, "known_errors": "These calculations missed their check against measurements, in every method. On 31 measured rates of molecules in water, ωB97M-V's barriers are 13 kJ/mol (17%) off on average, which is over a hundredfold in rate. It orders 49 of 53 clearly different pairs of molecules' rates rightly, but its differences are about as far off as the measured ones are large. Against 19 etch rates of Si, Ge and their compounds, each taken as one site's barrier, it's 27 kJ/mol (30%) off, and orders only 16 of 21 clear pairs rightly, so it doesn't predict selectivities. Its 22 activation energies are 30 kJ/mol (51%) too low on average. No molecule tested an oxidation, fluoride's attack on Si, or any bond of Si or Ge but Si–O, and nothing tested HfO₂, ZrO₂, a low-k film or any III–V compound but AlN. For Si–O bonds, ωB97M-V's barriers are 13 kJ/mol (19%) too high on average for four methylsiloxanes with H₃O⁺ and OH⁻, but 30 (30%) too low against six etch rates of silica. Water's own path also runs in such a bath, so a barrier above water's doesn't mean that this etchant slows the step. In our own tests, three new searches in place of the one, with an earlier and less thorough way of following them up, moved 102 barriers by 4 kJ/mol (6%) on average, 13 of them by over 10, and by at most 26. Converging and vibrating the structures again in a triple-zeta basis on every atom moved 21 smaller cases' barriers by 1.2 kJ/mol (1.4%) on average, and by at most 4. The forces leave out the grid's response. Adding it, on a finer grid, moved 34 structures' free energies by 0.3 kJ/mol on average (0.4% of a typical barrier), and by at most 3.", "separate_reactants": {"about": "The zero of every level is the cluster alone at 1 mol/L, and the etchant together with its waters at 1 mol/L, each in the continuum.", "cluster": {"centre": "Si2", "centre's_charge": 2.09, "centre's_neighbours": [{"atoms": "Si2–O6", "group": "O(Si), which leaves", "length_ang": 1.59, "bond_order": 0.78, "charge": -1.02, "hydrogen_bonds_accepted": 0}, {"atoms": "Si2–F1", "group": "F", "length_ang": 1.597, "bond_order": 0.64, "charge": -0.58, "hydrogen_bonds_accepted": 0, "angle_from_the_leaving_atom": 109}, {"atoms": "Si2–F3", "group": "F", "length_ang": 1.596, "bond_order": 0.64, "charge": -0.58, "hydrogen_bonds_accepted": 0, "angle_from_the_leaving_atom": 109}, {"atoms": "Si2–O4", "group": "O(Si)", "length_ang": 1.589, "bond_order": 0.78, "charge": -1.02, "hydrogen_bonds_accepted": 0, "angle_from_the_leaving_atom": 115}], "highest_filled_eV": -11.351, "lowest_empty_eV": 0.655, "imaginary_modes_counted_as_real_per_cm": ["36i"]}, "etchant_with_its_waters": {"molecules": "OH⁻ + 2 H₂O", "highest_filled_eV": -9.597}}, "mechanism": "associative: the centre takes a new group, and the bond breaks afterwards", "lowest_path_found": [{"point": "saddle 1", "what": "Between the two ends of its descents, Si2–O9 forms and H19 moves from O9 to O10.", "unstable_mode_per_cm": "473i", "that_mode_mostly_changes": ["O10–H19", "O9–H19"], "free_energy_at_25_C_kJ_per_mol": {"ωB97M-V": 23.5, "PBE0-D3(BJ)": 29.1, "r²SCAN-D4": 19.9, "LC-ωPBE-D3(BJ)": 29.8, "CCSD(T)": 33.1, "ωB97M-V in C-PCM": 17.8}, "energy_without_thermal_terms_by_ωB97M-V_kJ_per_mol": -34.0, "centre": "Si2", "centre's_charge": 2.03, "centre's_neighbours": [{"atoms": "Si2–O6", "group": "O(Si), which leaves", "length_ang": 1.609, "bond_order": 0.76, "charge": -1.01, "hydrogen_bonds_accepted": 0}, {"atoms": "Si2–F1", "group": "F", "length_ang": 1.605, "bond_order": 0.63, "charge": -0.58, "hydrogen_bonds_accepted": 0, "angle_from_the_leaving_atom": 115}, {"atoms": "Si2–F3", "group": "F", "length_ang": 1.624, "bond_order": 0.6, "charge": -0.6, "hydrogen_bonds_accepted": 0, "angle_from_the_leaving_atom": 101}, {"atoms": "Si2–O4", "group": "O(Si)", "length_ang": 1.609, "bond_order": 0.76, "charge": -1.01, "hydrogen_bonds_accepted": 0, "angle_from_the_leaving_atom": 120}, {"atoms": "Si2–O9", "group": "OH₂", "length_ang": 2.481, "bond_order": 0.14, "charge": -0.84, "hydrogen_bonds_accepted": 0, "angle_from_the_leaving_atom": 81}], "other_changing_bonds": [{"atoms": "O9–H19", "length_ang": 1.145, "bond_order": 0.49}, {"atoms": "O10–H19", "length_ang": 1.292, "bond_order": 0.37}]}, {"point": "intermediate 1", "what": "an adduct", "molecules": "Si₃H₇O₃F₂⁻ + 2 H₂O", "free_energy_at_25_C_kJ_per_mol": {"ωB97M-V": -64.6, "PBE0-D3(BJ)": -53.3, "r²SCAN-D4": -60.9, "LC-ωPBE-D3(BJ)": -58.4, "CCSD(T)": -58.2, "ωB97M-V in C-PCM": -71.3}, "energy_without_thermal_terms_by_ωB97M-V_kJ_per_mol": -144.5, "centre": "Si2", "centre's_charge": 1.94, "centre's_neighbours": [{"atoms": "Si2–O6", "group": "O(Si), which leaves", "length_ang": 1.681, "bond_order": 0.64, "charge": -1.01, "hydrogen_bonds_accepted": 1}, {"atoms": "Si2–F1", "group": "F", "length_ang": 1.756, "bond_order": 0.45, "charge": -0.64, "hydrogen_bonds_accepted": 0, "angle_from_the_leaving_atom": 90}, {"atoms": "Si2–F3", "group": "F", "length_ang": 1.692, "bond_order": 0.5, "charge": -0.65, "hydrogen_bonds_accepted": 0, "angle_from_the_leaving_atom": 90}, {"atoms": "Si2–O4", "group": "O(Si)", "length_ang": 1.665, "bond_order": 0.68, "charge": -1.02, "hydrogen_bonds_accepted": 0, "angle_from_the_leaving_atom": 118}, {"atoms": "Si2–O9", "group": "OH", "length_ang": 1.68, "bond_order": 0.69, "charge": -0.89, "hydrogen_bonds_accepted": 1, "angle_from_the_leaving_atom": 120}]}, {"point": "saddle 2", "what": "Between the two ends of its descents, Si2–O6 breaks.", "unstable_mode_per_cm": "82i", "that_mode_mostly_changes": ["Si2–O6"], "free_energy_at_25_C_kJ_per_mol": {"ωB97M-V": -3.9, "PBE0-D3(BJ)": 3.0, "r²SCAN-D4": -7.8, "LC-ωPBE-D3(BJ)": 4.4, "CCSD(T)": 3.8, "ωB97M-V in C-PCM": -11.0}, "energy_without_thermal_terms_by_ωB97M-V_kJ_per_mol": -78.9, "centre": "Si2", "centre's_charge": 2.02, "centre's_neighbours": [{"atoms": "Si2–O6", "group": "O(Si), which leaves", "length_ang": 2.547, "bond_order": 0.14, "charge": -1.04, "hydrogen_bonds_accepted": 2}, {"atoms": "Si2–F1", "group": "F", "length_ang": 1.629, "bond_order": 0.59, "charge": -0.61, "hydrogen_bonds_accepted": 0, "angle_from_the_leaving_atom": 176}, {"atoms": "Si2–F3", "group": "F", "length_ang": 1.608, "bond_order": 0.62, "charge": -0.57, "hydrogen_bonds_accepted": 0, "angle_from_the_leaving_atom": 78}, {"atoms": "Si2–O4", "group": "O(Si)", "length_ang": 1.612, "bond_order": 0.74, "charge": -1.01, "hydrogen_bonds_accepted": 0, "angle_from_the_leaving_atom": 80}, {"atoms": "Si2–O8", "group": "OH", "length_ang": 1.61, "bond_order": 0.81, "charge": -0.93, "hydrogen_bonds_accepted": 0, "angle_from_the_leaving_atom": 83}]}, {"point": "the products' complex", "molecules": "Si₂H₅O₃F₂⁻ + SiH₄O + H₂O", "free_energy_at_25_C_kJ_per_mol": {"ωB97M-V": -58.8, "PBE0-D3(BJ)": -48.3, "r²SCAN-D4": -55.2, "LC-ωPBE-D3(BJ)": -53.1, "CCSD(T)": -51.7, "ωB97M-V in C-PCM": -63.4}, "energy_without_thermal_terms_by_ωB97M-V_kJ_per_mol": -135.4, "centre": "Si2", "centre's_charge": 1.95, "centre's_neighbours": [{"atoms": "Si2–O6", "group": "OH(Si), which leaves", "length_ang": 3.815, "bond_order": 0, "charge": -0.94, "hydrogen_bonds_accepted": 0}, {"atoms": "Si2–F1", "group": "F", "length_ang": 1.714, "bond_order": 0.47, "charge": -0.63, "hydrogen_bonds_accepted": 0}, {"atoms": "Si2–F3", "group": "F", "length_ang": 1.719, "bond_order": 0.49, "charge": -0.66, "hydrogen_bonds_accepted": 0}, {"atoms": "Si2–O4", "group": "O(Si)", "length_ang": 1.668, "bond_order": 0.67, "charge": -1.03, "hydrogen_bonds_accepted": 0}, {"atoms": "Si2–O8", "group": "OH", "length_ang": 1.683, "bond_order": 0.68, "charge": -0.89, "hydrogen_bonds_accepted": 1}, {"atoms": "Si2–O9", "group": "OH", "length_ang": 1.683, "bond_order": 0.67, "charge": -0.87, "hydrogen_bonds_accepted": 1}]}], "barrier": {"at_25_C_kJ_per_mol": {"ωB97M-V": 60.7, "PBE0-D3(BJ)": 56.3, "r²SCAN-D4": 53.1, "LC-ωPBE-D3(BJ)": 62.8, "CCSD(T)": 62.0, "ωB97M-V in C-PCM": 60.3}, "range_over_the_methods_kJ_per_mol": 9.7, "that_range_as_percent_of_ωB97M-V's_barrier": 16, "by_ωB97M-V_it_runs": "from intermediate 1 to saddle 2", "its_parts_by_ωB97M-V_kJ_per_mol": {"energy_in_a_vacuum": 37.0, "the_continuum": 28.6, "zero_point_energy": -5.2, "thermal_enthalpy": -1.1, "minus_T_times_entropy": 1.4}, "the_same_rise_by_the_structures'_B3LYP-D4_kJ_per_mol": 57.6}, "rates": [{"celsius": 25, "barrier_by_ωB97M-V_kJ_per_mol": 60.7, "log10_of_the_rate_per_second_with_1_mol_per_L_of_etchant": {"ωB97M-V": 2.2, "PBE0-D3(BJ)": 2.9, "r²SCAN-D4": 3.5, "LC-ωPBE-D3(BJ)": 1.8, "CCSD(T)": 1.9, "ωB97M-V in C-PCM": 2.2}}, {"celsius": 80, "barrier_by_ωB97M-V_kJ_per_mol": 61.0, "log10_of_the_rate_per_second_with_1_mol_per_L_of_etchant": {"ωB97M-V": 3.8, "PBE0-D3(BJ)": 4.5, "r²SCAN-D4": 5.0, "LC-ωPBE-D3(BJ)": 3.5, "CCSD(T)": 3.7, "ωB97M-V in C-PCM": 3.9}}], "no_reactants'_complex": "By ωB97M-V at 25 °C, the lowest that was found lies above both the separate reactants and a saddle or held point that leads on from it, so it's left out, and the path starts from the separate reactants.", "net_reaction": {"about": "That bond's reaction with the neutral reagent, between separate molecules in the continuum with no explicit water, each at 1 mol/L but for water, which is pure. Against eight measured equilibria, ωB97M-V's net reactions are 28 kJ/mol (109%) too favourable for the four in which HF replaces a borate's OH, and 6 (47%) off on average for the rest.", "smiles": "F[Si](F)(O[SiH3])O[SiH3] + O >> O[SiH3] + O[Si](F)(F)O[SiH3]", "free_energy_at_25_C_kJ_per_mol": {"ωB97M-V": 6.5, "PBE0-D3(BJ)": 7.6, "r²SCAN-D4": 5.5, "LC-ωPBE-D3(BJ)": 9.4, "CCSD(T)": 9.1, "ωB97M-V in C-PCM": 7.0}, "energy_without_thermal_terms_by_ωB97M-V_kJ_per_mol": 17.1}, "other_saddles_or_held_points": {"about": "These are the structures' own B3LYP-D4 energies, with no thermal terms, above the separate reactants. None is on the paths above.", "list": [{"between": ["the products' complex", "an adduct"], "is_a_saddle": true, "energy_kJ_per_mol": -38.8, "changing_bonds_ang": ["Si–O 1.90", "O–H 1.27", "O–H 1.36", "O–H 1.10", "O–H 1.16"]}]}, "starts_in_the_search": 9406, "series": ["Si–OSiH₃, with F or OSiH₃ on the centre, in which what changes is the number of OSiH₃ groups on the centre", "Si(OSiH₃)–OSiH₃, with OH or F on the centre, in which what changes is the number of F groups on the centre", "Si(OSiH₃)F₂–OSiH₃ with each etchant"], "structures_ang": {"the separate cluster": ["F 0.261 2.665 0.626", "Si -0.542 1.388 0.104", "F -1.991 1.951 -0.260", "O 0.155 0.840 -1.214", "Si 0.895 -0.224 -2.245", "O -0.681 0.331 1.283", "Si -0.407 -1.057 2.145", "H 0.279 -0.064 -3.579", "H 0.693 -1.600 -1.737", "H 2.336 0.105 -2.293", "H 0.588 -1.880 1.422", "H 0.105 -0.674 3.479", "H -1.691 -1.781 2.269"], "saddle 1": ["F -0.847 -0.609 -3.015", "Si 0.550 -0.313 -2.280", "F 1.529 -0.418 -3.571", "O 0.778 1.215 -1.835", "Si 0.292 2.339 -0.714", "O 1.107 -1.517 -1.368", "Si 0.791 -2.321 0.050", "O 0.415 0.369 3.500", "O -1.098 -0.211 -0.427", "O -1.670 0.205 1.904", "H 1.113 3.540 -1.005", "H 0.585 1.884 0.660", "H -1.134 2.692 -0.877", "H -0.508 -3.024 0.008", "H 0.894 -1.423 1.217", "H 1.871 -3.336 0.142", "H 1.148 -0.009 2.994", "H -1.939 -0.426 -0.854", "H -1.360 0.000 0.667", "H -2.139 1.051 1.930", "H -0.379 0.312 2.874"], "intermediate 1": ["F -1.278 0.523 -1.113", "Si 0.388 0.371 -0.580", "F 1.986 0.260 -0.036", "O 0.825 -0.170 -2.092", "Si -0.006 -0.486 -3.477", "O -0.094 -0.758 0.567", "Si -1.539 -1.529 0.802", "O 1.359 -0.402 2.952", "O 0.397 2.005 -0.189", "O 1.162 2.403 2.512", "H 0.985 -0.976 -4.468", "H -1.032 -1.538 -3.275", "H -0.654 0.733 -4.022", "H -1.306 -2.506 1.894", "H -1.966 -2.260 -0.414", "H -2.606 -0.592 1.226", "H 0.902 -0.603 2.105", "H 1.254 1.462 2.775", "H -0.445 2.447 -0.373", "H 0.761 -0.731 3.640", "H 0.909 2.348 1.566"], "saddle 2": ["F -3.262 1.588 0.880", "Si -1.828 0.846 0.669", "F -1.125 1.302 2.042", "O -1.290 1.620 -0.638", "Si -0.236 1.504 -1.907", "O 0.492 -0.183 0.443", "Si 1.677 0.567 1.248", "O -2.307 -0.690 0.600", "O 1.571 -1.794 -1.456", "O -0.426 -2.476 1.206", "H 1.142 1.870 -1.521", "H -0.282 0.156 -2.512", "H -0.720 2.491 -2.905", "H 1.586 2.056 1.190", "H 3.024 0.215 0.698", "H 1.717 0.202 2.698", "H -1.671 -1.437 0.768", "H 0.919 -1.891 -2.165", "H 1.145 -1.170 -0.807", "H -0.218 -3.129 0.521", "H 0.092 -1.648 0.947"], "the products' complex": ["F 0.168 0.552 0.035", "Si 1.131 -0.858 0.187", "F 2.135 -2.236 0.399", "O 0.141 -1.707 -0.852", "Si -1.217 -1.312 -1.692", "O -1.399 0.415 2.743", "Si -1.853 1.820 2.006", "O 2.419 0.013 -0.457", "O 0.773 -0.846 1.832", "O 1.866 1.298 -2.859", "H -0.967 -0.201 -2.645", "H -2.334 -0.937 -0.790", "H -1.613 -2.515 -2.464", "H -2.862 2.433 2.906", "H -2.488 1.598 0.683", "H -0.718 2.765 1.849", "H 3.233 -0.507 -0.537", "H 0.967 1.006 -3.074", "H 1.152 -1.580 2.336", "H -0.597 -0.059 2.395", "H 2.064 0.858 -2.000"]}, "run_times": ["search by a learned potential (OrbMol-v2) plus a model of solvation, 3 runs (8 to 21 atoms): 125 to 1,962 s each on 16 vCPUs (AMD EPYC, Intel Xeon).", "convergence of saddles, with the descents to their ends, by B3LYP-D4 in C-PCM water, in PySCF, 6 runs (21 atoms): 264 to 1,496 s each on 8 vCPUs (AMD EPYC, Intel Xeon).", "relaxation of the lowest candidates by B3LYP-D4 in C-PCM water, in PySCF, 3 runs (21 atoms): 261 to 285 s each on 8 vCPUs (AMD EPYC, Intel Xeon).", "vibrations by B3LYP-D4 in C-PCM water, in PySCF, 6 runs (13 to 21 atoms): 110 to 538 s each on 16 vCPUs (AMD EPYC, Intel Xeon).", "relaxation of the lowest candidates by B3LYP-D4 in C-PCM water, in PySCF, 5 runs (3 to 13 atoms): 17 to 294 s each on 4 vCPUs (AMD EPYC).", "vibrations by B3LYP-D4 in C-PCM water, in PySCF, 4 runs (3 to 10 atoms): 7 to 150 s each on 4 vCPUs (AMD EPYC, Intel Xeon).", "search by a learned potential (OrbMol-v2) plus a model of solvation, 3 runs (3 to 10 atoms): 10 to 237 s each on 4 vCPUs (AMD EPYC, Intel Xeon).", "def2-TZVPD single points in PySCF, in four functionals in SMD water, and in ωB97M-V also in C-PCM and a vacuum, 10 runs (3 to 21 atoms): 18 to 725 s each on 4 vCPUs (AMD EPYC, Intel Xeon)."]}